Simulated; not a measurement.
{"step": "CH3CH2CCHCHCHCH* → CH3CH2CCHCCHCH* + H*", "face": "CoSi₂(110)", "about": "Part of a network of reactions for the thermal atomic layer deposition of CoSi2 on itself. The slab was cut from the crystal at rev-vdW-DF2's lattice (a = 5.349 Å), and is 7.6 Å thick, with its lowest 60% of atoms held and Co and Si outermost. In rev-vdW-DF2 its surface energy is 16% above that of the lowest face that was tried, (111), at chemical potentials midway between those of the film's equilibria with its two neighbouring solids. In rev-vdW-DF2's tests of this slab with Cl, CO and an adatom, a finer k-mesh than the energies' moved an energy of adsorption by up to 0.03 eV (1.8%), a wider cell (where the site was the same) by 0.02 eV (1.3%), and more held layers by 0.03 eV (1.8%), where the percentages are of those energies' mean size.", "method": "Plane-wave PAW DFT in our DFT code. rev-vdW-DF2 made the structures and vibrations, from starts that learned potentials proposed, and r²SCAN+rVV10, optB88-vdW and RPBE are single points on those structures. optB88-vdW is close kin to rev-vdW-DF2, so their agreement shows little, and RPBE has no dispersion, so it binds large fragments too weakly. A star marks what is adsorbed. Each fragment is alone in its cell on a clean face, where a film that grows is crowded and rough. Energies are electronic, with no zero-point energy unless they say so. The slab is Co30Si60, with its lowest 54 atoms held, in a cell of 1.21 nm² by 25 Å, with a dipole correction. Its k-mesh is 2×2 shifted for structures and 3×3 shifted for energies, which are extrapolated from a Gaussian smearing of 0.2 eV. Each energy had a search for lower electronic states. rev-vdW-DF2's also tested for a magnet, and the other methods have spin only where it found one. Wavenumbers are with the slab held still, so by the reduced mass the stretch of a bond to one of its atoms is too low, by up to about half where that atom is much the lighter. Reactants and products are each at their lowest found, and apart, from runs that aren't among those timed here. Atoms count as bonded within 1.22 times the sum of their covalent radii plus 0.1 Å, and hollows of different stacking aren't told apart.", "search": "The learned potential PET-MAD began 18 scans and 40 guesses with the bonds half made, and refined the lowest, which it also tried at 24 other places. Another learned potential climbed from 32 copies of the lowest tops. DFT tried 4 of the lowest paths, and a lower one may exist. Moves between sites and conformers are taken to be faster than the step. One calculator jumped between all these structures, which is the likely cause of any warning on its trajectory's energy.", "known_errors": ["Against 15 barriers of small molecules on Ru, Rh, Ir and NiAl, derived from measurements (three are those of functionals that match molecular beams, one of them RPBE), the mean absolute error was 0.41 eV (46% of the mean size) in rev-vdW-DF2, 0.50 (55%) in r²SCAN+rVV10, 0.35 (39%) in optB88-vdW and 0.16 (18%) in RPBE. On average rev-vdW-DF2 put the 7 from the gas 0.56 eV (77%) too low, the 5 splittings on the surface 0.29 eV (31%) too low and the 3 recombinations 0.28 eV (22%) too high. In rev-vdW-DF2, 29 differences between them of over 0.2 eV (0.87 on average) were 58% off, and 86% had the right sign. So rev-vdW-DF2 missed our pass mark (0.2 eV and 25%, with differences under 50% off and 85% right in sign). RPBE met it. Trends between faces are barely tested. No measured case had a halogen, a precursor or a large ligand, or was on Mo or a silicide.", "A random 162 steps were searched again on PET-MAD alone, about three times as hard and from another seed. In rev-vdW-DF2 its top was over 0.1 eV lower (about 14% of a typical barrier) in 24, and that much higher in 11. Only 10 of the lower ones were converged saddles that lead to the products, and those were at most 0.5 eV lower.", "As a test of the program alone, VASP made r²SCAN+rVV10 single points on the same structures for 1099 steps of smaller fragments without spin. Its barriers differed from our DFT code's by a mean 0.004 eV (0.6% of their mean size), and by at most 0.03."], "outcome": "The top is a saddle that was converged on DFT's forces, with a negative curvature along its mode. DFT relaxations from its two sides gave the structures before and after it. Those could stop at 0.05 eV/Å, so either may be a shelf and no true minimum.", "top_above_the_reactants_eV": {"rev-vdW-DF2": 0.48, "r²SCAN+rVV10": 0.47, "optB88-vdW": 0.41, "RPBE": 0.32, "range": "0.16 eV, 38% of their mean size (0.07 eV without RPBE)"}, "reaction_energy_eV": {"rev-vdW-DF2": -0.73, "r²SCAN+rVV10": -0.87, "optB88-vdW": -0.81, "RPBE": -0.74, "range": "0.14 eV, 18% of their mean size (0.14 eV without RPBE)", "signs": "agree"}, "rates": {"about": "By transition-state theory, at kT/h over the highest in free energy of the top and the two sides, with no tunnelling, diffusion or count of equivalent paths. Where two fragments meet, a constant is per site, and is to be multiplied by both coverages. The adsorbate's atoms vibrate harmonically on a rigid slab, with imaginary modes and those under 50 cm⁻¹ raised to that, which understates the entropy of what is loosely bound.", "°C": [200, 300, 400], "forward": {"rev-vdW-DF2_zero_point_change_to_the_top_eV": -0.15, "rev-vdW-DF2_prefactor_over_the_top_at_300_°C_per_s": "2.8e+13", "log10_rate_constant_per_s": {"rev-vdW-DF2": [9.8, 10.5, 11.0], "r²SCAN+rVV10": [10.0, 10.7, 11.1], "optB88-vdW": [10.6, 11.2, 11.6], "RPBE": [11.5, 11.9, 12.2], "range": [1.7, 1.4, 1.2], "range_without_RPBE": [0.8, 0.7, 0.6]}}, "backward": {"rev-vdW-DF2_zero_point_change_to_the_top_eV": -0.04, "rev-vdW-DF2_prefactor_over_the_top_at_300_°C_per_s": "1.3e+13", "log10_rate_constant_per_s": {"rev-vdW-DF2": [0.5, 2.8, 4.3], "r²SCAN+rVV10": [-0.8, 1.7, 3.4], "optB88-vdW": [0.5, 2.7, 4.3], "RPBE": [2.1, 4.1, 5.4], "range": [2.9, 2.4, 2.0], "range_without_RPBE": [1.3, 1.1, 0.9]}}}, "in_rev-vdW-DF2": {"apart": {"CH3CH2CCHCHCHCH*": "C to 1 Co and 1 Si (×2); C to 1 Co (×2); C to 1 Si", "CH3CH2CCHCCHCH*": "C to 1 Co and 1 Si (×3); C to 1 Co", "H*": "H to 1 Co and 1 Si"}, "along_the_path": {"before": {"eV_against_the_top_on_the_structures_mesh": -0.22, "parting_C5–H6_Å": 1.13, "bonded": "C to 1 Co and 1 Si (×2); C to 1 Co; C to 1 Si"}, "top": {"eV_against_the_top_on_the_structures_mesh": 0.0, "parting_C5–H6_Å": 1.42, "bonded": "C to 1 Co and 1 Si (×2); C to 1 Co; H to 1 Si; C to 1 Si"}, "after": {"eV_against_the_top_on_the_structures_mesh": -1.09, "parting_C5–H6_Å": 2.74, "bonded": "C to 1 Co and 1 Si (×3); C to 1 Co; H to 1 Co and 1 Si"}}, "at_the_top": {"bonds_to_the_slab_Å": {"C1–Si(s)": [1.87], "C1–Co(s)": [2.07], "C3–Co(s)": [2.07], "C5–Si(s)": [1.95], "C5–Co(s)": [2.23], "H6–Si(s)": [1.75], "C9–Si(s)": [1.9]}, "own_bonds_Å": {"C1–C3": 1.41, "C3–C5": 1.45, "C5–C7": 1.45, "C7–C9": 1.36, "C9–C10": 1.51, "C10–C13": 1.53}, "bader_charge_e": -2.1, "bader_charges_e": {"C1": -0.81, "C3": -0.09, "C5": -0.64, "C7": -0.01, "C9": -0.68, "C10": 0.05, "C13": 0.02}, "work_function_eV": {"clean": 5.09, "with_it": 4.34}, "d_band_centre_of_the_bonded_atoms_when_clean_eV": -1.17, "largest_move_of_a_slab_atom_Å": 0.27, "wavenumbers_cm-1": "1135i 52 62 123 175 209 226 287 316 373 408 448 480 510 533 565 669 759 792 831 882 898 908 1004 1006 1043 1088 1143 1186 1222 1253 1277 1300 1345 1348 1373 1410 1424 1434 1505 2843 2913 2945 2967 2969 3013 3028 3051", "structure_Å": "C1 0.00 0.00 1.47; H2 0.66 0.77 1.88; C3 -1.23 -0.24 2.11; H4 -1.50 0.27 3.04; C5 -2.17 -1.22 1.58; H6 -1.33 -2.34 1.33; C7 -3.37 -1.58 2.31; H8 -3.40 -1.23 3.36; C9 -4.38 -2.39 1.87; C10 -5.37 -2.89 2.90; H11 -6.41 -2.81 2.52; H12 -5.32 -2.25 3.80; C13 -5.10 -4.35 3.28; H14 -5.21 -5.02 2.40; H15 -4.07 -4.48 3.65; H16 -5.80 -4.70 4.05; Co(s) -1.57 0.42 0.19; Si(s) 0.51 -1.06 0.02; Si(s) -1.92 -1.85 -0.25; Si(s) -4.62 -2.92 0.06"}}, "run_times": ["a search for a fragment's poses with the learned potential PET-MAD (106 atoms): 1,859 s on 16 vCPUs (Intel Xeon).", "a search for a step's saddles with the learned potential PET-MAD (106 atoms): 1,555 s on 16 vCPUs (Intel Xeon).", "rev-vdW-DF2 search for a saddle and its ends in our DFT code, with the learned potential PET-MAD choosing the steps, 2 runs (106 atoms): 659 to 3,030 s each on 16 vCPUs (AMD EPYC, Intel Xeon).", "rev-vdW-DF2 relaxation of a slab in our DFT code (90 atoms): 25 s on 16 vCPUs (AMD EPYC).", "rev-vdW-DF2 single point on a slab in our DFT code, with a search for lower electronic states, 3 runs (90 to 106 atoms): 59 to 627 s each on 16 vCPUs (AMD EPYC, Intel Xeon).", "r²SCAN+rVV10 single point on a slab in our DFT code, with a search for lower electronic states, 2 runs (90 to 106 atoms): 132 to 137 s each on 16 vCPUs (AMD EPYC).", "optB88-vdW single point on a slab in our DFT code, with a search for lower electronic states, 2 runs (90 to 106 atoms): 64 to 154 s each on 16 vCPUs (AMD EPYC, Intel Xeon).", "RPBE single point on a slab in our DFT code, with a search for lower electronic states, 2 runs (90 to 106 atoms): 38 to 72 s each on 16 vCPUs (AMD EPYC, Intel Xeon).", "searches for saddles and their ends with a learned potential, and not DFT (106 atoms): 19 s on one shared H100.", "rev-vdW-DF2 force constants of an adsorbate by finite differences in our DFT code, 3 runs (106 atoms): 369 to 895 s each on 16 vCPUs (AMD EPYC, Intel Xeon)."]}